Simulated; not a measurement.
{"formula": "RbLiNpO3", "space_group": "Cmcm", "property": "magnetic ordering temperature, exchange couplings and magnons", "method": {"name": "r²SCAN+U (U = 1 eV on Np) fit to collinear orders' energies, with a classical Monte Carlo", "program": "The DFT code and UppASD 6.0.2", "known_error": "Our tests had too few crystals with such spins to give its error."}, "notes": ["These values belong to the calculated collinear order, which may well not be the real one, and another order would have others.", "The couplings are from the energies of collinear orders, with the relaxed crystal held. 12 runs were made, in cells of up to 24 atoms. The k-meshes have 24 to 81 points.", "The Curie–Weiss temperature is much rougher than an ordering temperature, and can have the wrong sign where couplings compete.", "With the same couplings, quantum spins S would have mean-field and Curie–Weiss temperatures (S + 1)/S times as large as these classical ones.", "With a U the couplings and magnons may still be too strong. Classical spins order too low, which can hide that in the temperature.", "The remaining notes are on the crystal's structure and ground state.", "The ground state's moments on neptunium are the spins alone, without the orbital moments that spin–orbit coupling brings. The real moments on neptunium, and their order, may be quite different, or they may vanish.", "r²SCAN+U can choose the wrong magnetic order, or give one to a crystal that really has none."], "caution": "Some of these results are doubtful; see the notes after them.", "structure": {"cell": {"a": 3.548, "b": 12.343, "c": 8.965}, "sites": [["Rb", "4c", 0, 0.2671, 0.25], ["Li", "4c", 0, 0.5456, 0.25], ["Np", "4a", 0, 0, 0], ["O", "4c", 0, 0.9658, 0.25], ["O", "8f", 0, 0.3938, 0.5552]], "relaxed_in": "r²SCAN+U (U = 1 eV on Np)", "starting_structure": "a calculated one from the Alexandria database"}, "values": {"neel_temperature_K": null}, "ground_state": {"method": "r²SCAN+U", "program": "dft", "energy_above_hull_meV_per_atom": 0, "magnetic_order": "antiferromagnetic"}, "notes_on_the_results": {"notes": ["Because of the f moments of Np, none of the figures below is given as a value.", "They are fitted to E = −Σ J e·e over pairs of unit vectors, so a positive J favours parallel spins. There are 4 couplings, out to 6.4 Å, which take in those of longer bonds. Of the couplings, 1 is too small to tell from none, and taken as none. The model lacks a coupling between spins two steps apart along a row of neighbours, at 7.1 Å, which no order in a merely doubled cell can show. The fit misses the energies by 0.02 meV per spin, where those energies span 6.4 meV per spin. The spins are Np 3.0 μB, by the orders' net moments. Spin–orbit coupling is left out, and the functional describes the f moments of Np badly, so what follows may be far from the truth.", "The chief couplings in meV, each with the first atom's number of such neighbours and how their spins lie: Np–Np +1.67 (2 at 3.55 Å, parallel), −1.51 (2 at 4.48 Å, opposed), −0.03 (4 at 5.72 Å, opposed).", "All of one atom's couplings add up to: Np +6.50 meV. In such a sum each counts as positive where it favours this order. In the model, parallel spins lie 3.2 meV per spin above this order, with the structure held.", "In the model this order is stable against every small turn, so no spiral, canting or other order lies lower. But the coupling that the model lacks, two steps along a row, can turn such an order into a spiral, and usually lowers the ordering temperature. So a spiral isn't ruled out for the crystal.", "In a classical Monte Carlo (UppASD) it orders at 11 K, against 25 K in mean field. In one direction its order has next to no stiffness, since its layers or chains are hardly coupled or since couplings cancel, and a lone layer or chain of such spins never quite orders. So the Monte Carlo's figure is only an estimate: the temperature at which the order spreads across the finite sample that was simulated, or across one of its layers. Whether and where the real crystal orders would depend on its anisotropy and on quantum fluctuations, which are left out. The Curie–Weiss temperature is +0.76 K for these classical spins.", "Magnons, by UppASD's linear spin-wave theory without anisotropy: their band is 6.6 meV wide, and long waves travel at 1.4 km/s in the fastest direction. The long waves' speed in the slowest direction couldn't be settled."]}, "run_times": {"this_property": ["r²SCAN+U single point, 10 runs (spin-polarised): from 66 s (24 atoms, 24 k-points) to 2.6 min (24 atoms, 40 k-points) on 4 vCPUs (Intel Xeon), summing to 17 min.", "r²SCAN+U single point, 2 runs (24 atoms, 32 k-points, spin-polarised): 30 to 45 s each on 16 vCPUs (Intel Xeon).", "UppASD, classical Heisenberg Monte Carlo temperature scan with the model's ground state and spin waves (2 spins and 8 couplings per cell, supercells of some thousands of spins): 27 s on 16 vCPUs (AMD EPYC).", "Together these used 96 vCPU-minutes."]}}